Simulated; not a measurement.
{"property": "migration barrier of a dopant or an impurity", "host": "Ge", "host_structure": "diamond-cubic", "guest": "C", "defect": "interstitial C", "charge": 0, "unpaired_electrons": 2, "choice_of_charge": "A rough first look in r²SCAN tried the charges +4, +2, 0 and −2, and set aside +4 and +2, for which it had no lowest form that held its carriers. This one was taken as the lowest of the rest over part of the gap. It needn't be the stable one at a given Fermi level.", "definition": "The highest point of the lowest path that was found on which the guest can travel without end in at least one direction, counted from the defect's lowest form (a form is a relaxed local minimum), at a fixed charge and spin. As for diffusion in equilibrium, the path needn't pass through that form, though a guest that starts there has to get out of it first. The guest may take a host atom's site while that atom stays beside it (within 3.3 Å for the lowest form, unless the path has a lower one, and about 4.7 Å on the way, or 0.3 Å more in the larger cell). It leaves out the energy to form the defect, and any trapping at others.", "method": "Plane-wave PAW DFT in our DFT code, on the host's r²SCAN lattice, with the supercell fixed and all atoms free. Forms were relaxed from many starts and joined by climbing-image elastic bands, in r²SCAN at 420 eV, in 64 sites with 2×2×2 k-points. The search then went on from its low forms and hops in 216 sites with one mean-value k-point. In all it took 125 relaxations and 102 bands in r²SCAN. r²SCAN's barrier is from single points on the deciding structures, at 520 eV with 2×2×2 k-points. HSE06's adds to each of those the change from r²SCAN to HSE06 in the 64-site cell, where both relaxed the forms and the bands. HSE06 had no search of its own. The number of unpaired electrons was held, and a path on which it changes could be lower. There is no zero-point, thermal, spin–orbit or added dispersion term.", "known_errors": "Against measured barriers of interstitials, r²SCAN missed 13 in covalent semiconductors, mostly silicon, by 0.11 eV on average (at worst 0.75 too low); 5 of H, Li and He in TiO₂, SnO₂ and In₂O₃ by 0.42 eV on average (at worst 1.15 too low); and 10 loosely measured ones, most in nitrides, by 0.43 eV on average (at worst 1.15 too low). HSE06 did about as well. None was of a halogen or in HfO₂, ZrO₂ or Al₂O₃, and a measured barrier can include trapping or be along a harder direction. The search can miss a lower form or path. A second one, with other random starts and twice the effort, moved 3 of 97 barriers by over 0.1 eV. VASP, on the same structures, came within 0.02 eV of 18 r²SCAN barriers of closed-shell defects in hosts with a gap, on average, and 0.11 at worst.", "migration_barrier_eV": {"r2SCAN": 0.54, "HSE06": 0.58}, "r2SCAN_barrier_is_for_travel": "in all three dimensions", "directions": {"about": "These are r²SCAN's as relaxed, and those by extent count from form A. Directions and planes are in the conventional cell, and stand for their equivalents, which together may span more dimensions than one path does. All but the lowest had a lighter search, and so are upper bounds.", "r2SCAN_barriers_by_extent_of_travel_eV": {"in all three dimensions": 0.64}}, "path": {"about": "Structures and energies here are r²SCAN's as relaxed, before the final single points, and energies count from form A. A letter stands for all of a form's copies by symmetry, and a hop may be taken either way. Up to five of the lowest forms are listed, with those on the path. Other atoms than those named may lie well off their sites. A hop's end can differ from its form's energy, since with few k-points the copies do, and since nearly alike structures count as one form.", "forms": {"A": {"r2SCAN_energy_eV": 0.0, "is": "C between the sites. Nearest to the guest are 3 Ge at 1.88 to 1.94 Å."}, "B": {"r2SCAN_energy_eV": 0.35, "is": "C between the sites. Nearest to the guest are 2 Ge at 1.83 Å."}}, "hops": [{"hop": 1, "between": ["A", "B"], "largest_moves": "C by 1.0 Å", "r2SCAN_energies_along_it_eV": [0.02, 0.18, 0.64, 0.51, 0.51], "is_the_highest": true}, {"hop": 2, "between": ["A", "A"], "largest_moves": "Ge by 0.8 Å", "r2SCAN_energies_along_it_eV": [0.02, 0.02, 0.06, 0.03, 0.04]}], "a_sequence_of_hops_that_repeats": [1, 1, 2], "at_the_highest_saddle": "Nearest to the guest are 2 Ge at 1.84 to 1.87 Å."}, "other_spins_with_energies_over_this_lowest_form": [{"unpaired_electrons": 0, "is_a_closed_shell": true, "lowest_form_eV": {"r2SCAN": 0.01, "HSE06": -0.04}, "top_of_its_path_eV": {"r2SCAN": 0.47, "HSE06": 0.49}}], "r2SCAN_as_relaxed_by_sites_in_the_supercell_eV": {"64": 0.54, "216": 0.65, "64, for the larger cell's form and saddle": 0.54}, "structures": {"about": "The cells are the host's r²SCAN ones. The atoms are those within 4.5 Å of the guest, in Å from it, as r²SCAN relaxed them. The saddle needn't lie beside the lowest form.", "space_group": "Fd-3m (227)", "conventional_cell_ang": [[5.675, 0.0, 0.0], [0.0, 5.675, 0.0], [0.0, 0.0, 5.675]], "supercell_ang": [[0.0, -17.025, 0.0], [-17.025, 0.0, 0.0], [0.0, 0.0, -17.025]], "lowest_form": ["C 0.00 0.00 0.00", "Ge 1.84 -0.29 -0.30", "Ge -0.58 1.29 1.30", "Ge -0.69 -1.28 -1.28", "Ge -1.86 2.89 -0.02", "Ge -1.87 -0.03 2.89", "Ge -1.90 0.06 -2.90", "Ge -1.91 -2.90 0.07", "Ge 2.73 -1.52 1.55", "Ge 2.74 1.55 -1.52", "Ge 1.03 -2.63 -2.62", "Ge -3.27 1.46 -1.43", "Ge -3.28 -1.44 1.47", "Ge 1.03 2.69 2.70", "Ge 1.07 2.83 -2.81", "Ge 1.07 -2.81 2.83", "Ge -0.35 1.42 -4.24", "Ge -0.35 -4.24 1.42", "Ge -0.35 4.25 -1.40", "Ge -0.36 -1.40 4.26"], "highest_saddle": ["C 0.00 0.00 0.00", "Ge -0.61 1.62 -0.61", "Ge 1.24 -0.64 1.24", "Ge -1.74 -0.28 -1.74", "Ge 2.64 -1.86 -0.31", "Ge -0.31 -1.86 2.64", "Ge 1.13 2.72 -1.88", "Ge -1.88 2.72 1.13", "Ge -0.30 -1.69 -3.14", "Ge -3.14 -1.69 -0.30", "Ge 2.49 1.09 2.49", "Ge 1.11 -3.14 -1.73", "Ge -1.73 -3.14 1.11", "Ge 2.50 1.13 -3.15", "Ge -3.15 1.13 2.50", "Ge 3.92 -0.30 -1.72", "Ge -1.72 -0.30 3.92"]}, "warnings_in_any_run_including_those_set_aside": {"cutoff_below_recommended": "The cutoff of 420 eV is below the recommended 500 eV.", "lost_moment": "An atom or the cell lost its initial magnetic moment.", "changed_spin": "The magnetic moment of an atom or the cell changed by 0.2 Bohr magnetons between two SCF runs.", "barrier_in_doubt": "The path is highest at an end point, so it has no barrier, to the accuracy of force_tolerance.", "neb_end_point": "The last end point has a residual force of 0.164 eV/Å, so the barrier from this end point is underestimated."}, "run_times": ["a first look at one charge, with several r²SCAN relaxations side by side, in our DFT code (65 atoms): 801 s on 16 vCPUs (AMD EPYC).", "a stretch of the search, which is many r²SCAN relaxations and elastic bands, in our DFT code, 8 runs (65 to 217 atoms): 2,628 to 6,403 s each on 32 vCPUs (AMD EPYC, Intel Xeon).", "r²SCAN single point, in our DFT code, 6 runs (65 atoms): 30 to 88 s each on 16 vCPUs (AMD EPYC).", "a stretch of the search, which is many r²SCAN relaxations and elastic bands, in our DFT code, 4 runs (65 atoms): 2,420 to 6,854 s each on 16 vCPUs (AMD EPYC).", "r²SCAN single point, at the higher cutoff and on the finer mesh, in our DFT code, 2 runs (217 atoms): 601 to 642 s each on 32 vCPUs (AMD EPYC).", "relaxations in r²SCAN and then in HSE06, in our DFT code, 2 runs (65 atoms): 332 to 806 s each on 16 vCPUs (AMD EPYC).", "elastic bands in r²SCAN and then in HSE06, with their ends' relaxations, in our DFT code (65 atoms): 1,500 s on 32 vCPUs (AMD EPYC).", "HSE06 single point, in our DFT code, 2 runs (65 atoms): 281 to 557 s each on 16 vCPUs (AMD EPYC).", "r²SCAN single point, at the higher cutoff and on the finer mesh, in our DFT code, 2 runs (217 atoms): 465 to 711 s each on 16 vCPUs (AMD EPYC).", "elastic bands in r²SCAN and then in HSE06, with their ends' relaxations, in our DFT code (65 atoms): 2,094 s on 16 vCPUs (AMD EPYC).", "r²SCAN single points that test a closed shell against spin-polarised states, in our DFT code (217 atoms): 745 s on 32 vCPUs (AMD EPYC).", "r²SCAN and HSE06 single points that test a closed shell against spin-polarised states, in our DFT code, 2 runs (65 atoms): 1,545 to 1,932 s each on 16 vCPUs (AMD EPYC)."]}